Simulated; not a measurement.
{"film": "NiAl", "face": "NiAl(110)", "precursor": "Ni(acac)2", "co_reactants": ["AlCl3", "H2"], "abbreviations": {"Hacac": "acetylacetone (enol), C5H8O2", "acac": "acetylacetonate, C5H7O2"}, "about": "A calculated cycle of thermal atomic layer deposition (ALD), in growth on one face of the film itself, so it says nothing of nucleation on another material. Its values are calculated, and use a measurement only where they say so. The precursor and the process may never have been tried, and volatility wasn't calculated. * marks an adsorbed species, (g) a gas and (s) a solid. Formulas show which atoms are joined, and no multiple bonds.", "caveat": "In rev-vdW-DF2's tests of this slab with Cl, CO and an adatom, a finer k-mesh than the energies' moved an energy of adsorption by up to 0.02 eV (1.2%), a wider cell (where the site was the same) by 0.01 eV (1.1%), and more held layers by 0.04 eV (2.9%), where the percentages are of those energies' mean size.", "series": ["Thermal ALD on NiAl(110) with AlCl3 and then H2, in which the metal's precursor changes", "Thermal ALD on NiAl(110) from Ni(acac)2, in which the co-reactant changes", "Thermal ALD from Ni(acac)2 and AlCl3 and then H2, in which the film or its face changes"], "conditions": "Ni(acac)2 at 10 Pa for 2 s, then AlCl3 at 100 Pa for 10 s, then H2 at 100 Pa for 10 s, each followed by 5 s in vacuum. Single AlCl3 units are in equilibrium with larger molecules, which are taken to land as such units with no barrier.", "method": {"slab": "The slab was cut from the crystal at rev-vdW-DF2's lattice (a = 2.881 Å), and is 6.2 Å thick, with its lowest 50% of atoms held and Al and Ni outermost. In rev-vdW-DF2 it had the lowest surface energy of 8 endings of 5 low-index faces that aren't polar, each in its smallest cell, at chemical potentials midway between those of the film's equilibria with its two neighbouring solids.", "dft": "Plane-wave PAW DFT in our DFT code. Each adsorbed fragment and each step was calculated alone on a slab about 11 to 14 Å wide. Learned potentials proposed poses and paths, and rev-vdW-DF2 gave the structures and the adsorbates' harmonic vibrations. r²SCAN+rVV10, optB88-vdW and RPBE are single points on those. optB88-vdW is close kin to rev-vdW-DF2, so their agreement shows little. RPBE has no dispersion, and can leave a molecule unbound on those structures, which acts as a false barrier to its landing, so its kinetics means little for bulky precursors.", "network": "The steps were listed by rule: the loss of each ligand, the scissions of small fragments, chosen transfers of H and of ligands, and the ways to volatile products. A step outside that list may be faster. A metal complex or silane that any of our cycles doses is taken only in the pose in which it lands, even where a step makes it on the face. Some have a form that is lower by 0.2 to about 2 eV, so such a step can be far too slow. A larger ligand breaks down only by the one or two routes that a rough search with the learned potential PET-MAD found easiest, and takes H in one order. That choice matters: for one Ru precursor, adding other cycles' carbon fragments cut the growth 7 to 600 times, and the precursor's own deposition thousands of times. The co-reactant by itself runs on all this cycle's steps, which depend on the precursor's ligands, so its own deposit, and whether growth counts as self-limited, can differ greatly between cycles on one face.", "rates": "Harmonic transition-state theory, on the adsorbates' own modes less a saddle's lowest, with those under 50 cm⁻¹ raised to that, and ideal gases with their full entropy. There's no tunnelling, and equivalent paths count once. Diffusion and a molecule's landing in its adsorbed state are assumed to have no barrier. An atom joins or leaves a solid, with no barrier, as a bare adatom. On a flat face a lone one usually lies well above the solid, so the last ligand may leave more easily at a real step or island. A metal atom can also do so with one of the face's O, as at a kink, and in a further run with one halogen. Either can give etching, which may or may not be real. Where DFT's layers of a compound film's own elements, or of Al or Zn, gather into islands, atoms also pass straight between those and the solids, which can speed etching as well as growth, though a step's values are a lone adatom's. Other atoms first have to leave theirs.", "simulation": "Our own mean-field rate equations, with 15 sites a nm² and nothing fitted to measurements, ran from the clean face for up to 100 cycles. Residues can go on building up for thousands, so even a growth that isn't marked as still changing may later fall, or stop. By-products never return, one with a metal, Si or B but no C or H leaves no faster than its vapour pressure in that functional allows (where it isn't also a reactant, and the calculated solids and 100 Pa of O2 can make it up; RPBE's is often many powers of ten above the others', and can give false etching), and the face keeps its structure. In a cycle, residues stay on top and block the face, and a solid that their chemical potentials favour is only noted. The precursor was also run by itself, on the steps that all its cycles on this face share, and once more with its metal's carbides, nitrides, oxides and phosphides free to grow and one atomic layer of the film within reach. Any carbon of its own can also become graphite, with no barrier, in a third such run, and in no other. In those three its own O, and its N except on a nitride, are crowded as its other fragments are. No other solid has a surface of its own, so the model can miss the growth of an oxide that ends a real window. The cycles ended sooner only where they repeated exactly, or were very slow to integrate. Any others are marked as still changing if their deposit varied by over 5% plus 0.005 atoms a nm² in the last 30, unless they swing. A swing's mean can depend on the time steps. The metal and each calculated compound of the film's two elements can grow, with no barrier to nucleation or to mixing, though a bare metal atom reaches a compound only through its pure solid, and one atomic layer of the earlier film can react in each cycle, or in the whole of a reactant's run by itself. Many windows rest on that depth. Bare foreign adatoms that are under 1e-20 a site name no solid, unless the face also holds islands of them, or bare carbon chains.", "crowding": "A fragment's binding weakens as in DFT's layers of it, or of one with the same two or more atoms other than H, and steeply beyond the densest, which a small cell can make too sharp for a large ligand. Any other, and NH3, is raised by the layer's spreading pressure times its van der Waals footprint, and if it's volatile by at most its binding. Any attraction in DFT's layers is left out, unless single atoms gather into islands. A gas with a calculated vapour pressure counts as volatile above 1e-4 Pa, a sharp switch that can itself start or stop the growth. Only this cycle's own layers lend their curves, so another cycle on this face may crowd the same fragment differently. A molecule that may lie on top of the layer takes almost no room, so one that evaporates slowly can pile up past a layer. A metal complex's saddle is raised as its reactants are, and any other by the mean of its two sides. There are no hydrogen bonds between unlike species, so NH3 and H2O are hindered too much. In 5678 of our rev-vdW-DF2 calculations of a fragment or a saddle in a layer of another, made after this rule was chosen, the mean rise was 0.52 eV, and 0.80 eV by this rule, whose mean error was 0.50 eV (77% of the rises' mean size). 40% of those layers were of O, CO, Cl or F, and 75% on pure metals. A full layer can jam, since a step's products need their whole size in it, which can give a false lack of growth. Growth can be very sensitive to those sizes: making one residue 7% smaller cut one cycle's a hundredfold, and giving fragments that differ only in H their own sizes, in place of one, moved some onsets by over 200 K, in several functionals alike. The model also assumes that H crowds only H, that bare metal atoms crowd only each other, that a co-reactant's own O, N, halogen, Si, B, Al or Zn species crowd only each other (but for O beside a halide or oxide precursor), and that all the rest crowd each other. In DFT's layers those groups do crowd each other. The assumption stands in for a real layer's defects and for reactions on top of it, so the groups' amounts can add up to more than a real face holds. One further run has a single group. Where a layer was calculated in two cells, and its lone fragment binds more strongly in the wider one than in the narrower, that gain is left out, as is any smaller repulsion."}, "checks_against_measurements": ["This model missed our pass mark against published processes (70% of each outcome right, and temperatures within 50 K, better than guessing their median and 75% in order). So did an earlier version, whose cases guided its changes. It ran at its own doses, on flat faces, and is fitted to no case, but wasn't built blind to any. Growth counted, self-limited or not, at any temperature that the paper tried, unless one foreign solid stayed favoured. The figures are rev-vdW-DF2's. Its new cases are too few for a pass. Of 6 processes that grew the metal, it grew it in 3, but all of those are just old cases with one more dose. In 6 that grew an oxide or a nitride, it grew no metal, but nothing else either. For 7 precursors, its temperatures of decomposition were a mean 219 K from the published ones (42% of the absolute temperature; +162 K with its sign), or 120 K (23%; +40 K) if their carbon can become graphite, against 85 K for guessing their median. Many of the published ones are only upper bounds, and one is disputed. On the old cases, which are no test of the changes, it grew the metal in 19 of the 24 that did (RPBE in 4, and rev-vdW-DF2 in 2 if every adsorbate crowds every other), and wrongly in 3 of the 11 that didn't. It was off by 78 K (16%; +58 K) in 18 lowest reported temperatures of growth, against 47 K for guessing, and by 267 K (50%; +255 K) in 8 of decomposition, or 126 K (24%; +37 K) with graphite, against 86 K. Temperatures outside 50 to 650 °C count as those ends, and without graphite 9 of the 15 precursors didn't decompose below 650 °C. Most of the processes that grew the metal burn the ligands of Ru, Rh or Ir, and none confirms the model's growth from a chloride, or of a silicide or an aluminide.", "Against the tabulated enthalpies of 26 whole reactions of 12 precursors (halides, carbonyls and RuO₄), for each molecule of precursor, the mean absolute error was 1.57 eV (47% of the mean size) in rev-vdW-DF2, 1.59 (47%) in r²SCAN+rVV10, 1.94 (57%) in optB88-vdW and 1.76 (52%) in RPBE. Every one was too far uphill in every method, so the methods' spread doesn't show this error. VASP repeated three of them in all but RPBE, and was a further 0.05 to 0.36 eV uphill (2% to 13% of the error). In rev-vdW-DF2, 93 differences between them of over 0.3 eV (5.1 on average) were 15% off, and 95% had the right sign. So rev-vdW-DF2 missed our pass mark (0.5 eV and 15%). For 3 that burn two precursors' ligands, the mean absolute error was 5.53 eV (8.9% of the mean size) in rev-vdW-DF2, 4.46 (7.1%) in r²SCAN+rVV10, 5.67 (9.1%) in optB88-vdW and 4.88 (7.8%) in RPBE. So rev-vdW-DF2 missed our pass mark (the same).", "Against 15 barriers of small molecules on Ru, Rh, Ir and NiAl, derived from measurements (three are those of functionals that match molecular beams, one of them RPBE), the mean absolute error was 0.41 eV (46% of the mean size) in rev-vdW-DF2, 0.50 (55%) in r²SCAN+rVV10, 0.35 (39%) in optB88-vdW and 0.16 (18%) in RPBE. On average rev-vdW-DF2 put the 7 from the gas 0.56 eV (77%) too low, the 5 splittings on the surface 0.29 eV (31%) too low and the 3 recombinations 0.28 eV (22%) too high. In rev-vdW-DF2, 29 differences between them of over 0.2 eV (0.87 on average) were 58% off, and 86% had the right sign. So rev-vdW-DF2 missed our pass mark (0.2 eV and 25%, with differences under 50% off and 85% right in sign). RPBE met it. Trends between faces are barely tested. No measured case had a halogen, a precursor or a large ligand, or was on Mo or a silicide.", "Against 9 binding energies of H, O and small molecules on Ru, Rh and Ir, derived from measurements, the mean absolute error was 0.33 eV (29% of the mean size) in rev-vdW-DF2, 0.49 (43%) in r²SCAN+rVV10, 0.33 (29%) in optB88-vdW and 0.29 (25%) in RPBE. In rev-vdW-DF2, all of them were too strong. RPBE's error is mostly that of NH₃ and two alkanes, which it binds too weakly or not at all. In rev-vdW-DF2, 7 differences between them of over 0.2 eV (0.61 on average) were 25% off, and 100% had the right sign. So rev-vdW-DF2 missed our pass mark (0.2 eV and 25%, with differences under 50% off and 85% right in sign). Trends between faces are barely tested. No measured case had a halogen, a precursor or a large ligand, or was on Mo or a compound."], "this_network": {"fragments": 79, "steps": {"with a saddle": 106, "with no saddle on their lowest proposed path": 5, "with an estimated top": 1, "dropped, since a fragment of theirs falls apart by itself": 2}, "layers": 15}, "how_steps_are_given": "Each functional's list is the reaction energy and the barrier (electronic, in eV), and log10 of the rate constant per second at 200, 300 and 400 °C. All are for the bare face, and count from reactants that lie apart, so crowding changes them. A rate is the constant times each reactant's coverage, and a landing's is for one site at its dose's pressure. The bonds and the prefactor are rev-vdW-DF2's, and the prefactor goes with the electronic barrier at 300 °C. The lists of fastest steps rank only scissions, chosen transfers and desorption, and not additions or most other reverse steps, which may be faster.", "cycle": {"simulation": "rev-vdW-DF2's at 500 °C", "outcome": "self-limited growth, off the film's composition, with solid Al2O3 favoured", "its last cycle's balance for each Ni atom, to two figures, without traces but with side reactions, which an endless supply of gas can make huge": "Ni(acac)2(g) + 1.9 AlCl3(g) + 3 H2(g) → 0.18 Ni3Al(s) + 0.47 Ni(s) + 1.8 AlCl(g) + 2 CH3CCC(CH3)O(g) + 4.1 HCl(g) + 2 H2O(g)", "route": "One closed route along that cycle's net flows, for one unit of Ni3Al. Others run beside it, so its net reaction needn't be the balance.", "net": {"reaction": "3 Ni(acac)2(g) + AlCl3(g) + 9/2 H2(g) → Ni3Al(s) + 6 CH3CCC(CH3)O(g) + 3 HCl(g) + 6 H2O(g)", "electronic energy, and free energy at 200, 300 and 400 °C with each gas at 1 bar, in eV": {"rev-vdW-DF2": [12.59, 5.72, 4.3, 2.9], "r²SCAN+rVV10": [14.02, 7.15, 5.73, 4.33], "optB88-vdW": [13.2, 6.33, 4.91, 3.51], "RPBE": [9.97, 3.1, 1.68, 0.28]}, "agreement": "The functionals agree on the sign at 300 °C, where they differ by up to 4.05 eV, or 97% of its mean size.", "by_other_methods": {"about": "Enthalpy at 298 K, partly from measurement. The gases and the solid's free atoms are in each method, in Gaussians, with rev-vdW-DF2's vibrations. The atoms condense by their elements' measured enthalpies of sublimation (CRC Handbook, 2000), and a compound forms from its elements in rev-vdW-DF2. It has no spin–orbit coupling, whose lowering of a heavy atom would put deposition further downhill. No rate or simulation uses it. Against the tabulated enthalpies of 12 reductions of gaseous halides and oxides by H₂, the mean absolute error was 0.46 eV (20% of the mean size) in ωB97M-V, 0.55 (23%) in ωB97M(2) and 0.35 (15%) in CCSD(T). So ωB97M-V missed our pass mark (0.5 eV and 15%). On the 26 reactions by which the slabs' methods were checked, the mean absolute error was 0.72 eV (21% of the mean size) in ωB97M-V, 0.85 (25%) in ωB97M(2) and 0.32 (9.4%) in CCSD(T). On the 3 that burn ligands, the mean absolute error was 1.68 eV (2.7% of the mean size) in ωB97M-V, 1.68 (2.7%) in ωB97M(2) and 0.32 (2.1%) in CCSD(T) (on the 1 that gave a value). No scored case had Rh or Ir. The double hybrid ωB97M(2) can break down on Ni and Co complexes: it gives 4.0 eV for Ni(CO)4 → Ni + 4 CO, over twice CCSD(T)'s 1.9. No scored case had Co.", "enthalpy_at_25_°C_eV": {"CCSD(T)": 11.61, "ωB97M-V": 11.03, "ωB97M(2)": 12.76}}}, "doses": [{"dose": "Ni(acac)2", "sum": "3 Ni(acac)2(g) → 3 Ni(s) + 6 CH3CCC(CH3)O(g) + 3 H2(g) + 6 O*", "steps": [{"step": "Ni(acac)2(g) → Ni(acac)2*", "times": "3", "rev-vdW-DF2": [-1.77, 0.0, 3.7, 3.7, 3.6], "r²SCAN+rVV10": [-2.35, 0.0, 3.7, 3.7, 3.6], "optB88-vdW": [-2.03, 0.0, 3.7, 3.7, 3.6], "RPBE": [0.06, 0.06, -2.0, -1.8, -1.6]}, {"step": "Ni(acac)2* → Ni(acac)* + acac*", "times": "3", "note": "Its lowest proposed path had no saddle. Any further barrier is the height of a pose on that path over the lowest one.", "rev-vdW-DF2": [-0.66, 0.27, 10.7, 11.3, 11.7], "r²SCAN+rVV10": [-0.26, 0.33, 10.1, 10.8, 11.2], "optB88-vdW": [-0.64, 0.24, 11.0, 11.5, 11.9], "RPBE": [-0.87, 0.38, 9.5, 10.3, 10.8], "log10_prefactor": 13.6}, {"step": "Ni(acac)* → Ni* + acac*", "times": "3", "rev-vdW-DF2": [0.27, 6.1, 7.3, 8.2], "r²SCAN+rVV10": [0.62, 1.03, 2.3, 4.2, 5.5], "optB88-vdW": [0.2, 0.6, 6.9, 7.9, 8.7], "RPBE": [0.46, 0.93, 3.3, 5.0, 6.2], "bonds_at_the_saddle": "Ni–O 2.27 Å", "log10_prefactor": 13.2}, {"step": "acac* → CH3C(O)CC(CH3)O* + H*", "times": "6", "rev-vdW-DF2": [-0.05, 0.6, 7.0, 7.9, 8.5], "r²SCAN+rVV10": [-0.19, 0.53, 7.8, 8.5, 9.1], "optB88-vdW": [0.07, 0.75, 5.4, 6.6, 7.4], "RPBE": [0.21, 0.84, 4.4, 5.8, 6.7], "bonds_at_the_saddle": "C–H 1.59 Å", "log10_prefactor": 13.2}, {"step": "CH3C(O)CC(CH3)O* → CH3CCC(CH3)O* + O*", "times": "6", "rev-vdW-DF2": [-0.26, 0.65, 6.2, 7.3, 8.1], "r²SCAN+rVV10": [-0.39, 0.66, 6.2, 7.3, 8.1], "optB88-vdW": [-0.27, 0.68, 6.0, 7.1, 7.9], "RPBE": [0.07, 0.99, 2.7, 4.4, 5.6], "bonds_at_the_saddle": "C–O 1.81 Å", "log10_prefactor": 13.1}, {"step": "CH3CCC(CH3)O* → CH3CCC(CH3)O(g)", "times": "6", "rev-vdW-DF2": [2.66, 2.66, -8.1, -3.3, 0.1], "r²SCAN+rVV10": [2.99, 2.99, -11.6, -6.1, -2.3], "optB88-vdW": [2.63, 2.63, -7.7, -3.0, 0.4], "RPBE": [1.26, 1.26, 6.9, 9.1, 10.7], "log10_prefactor": 20.2}, {"step": "2 H* → H2*", "times": "3", "note": "Its top is the highest of several saddles.", "rev-vdW-DF2": [0.57, 0.78, 5.4, 6.9, 7.9], "r²SCAN+rVV10": [0.86, 0.87, 4.4, 6.1, 7.3], "optB88-vdW": [0.44, 0.78, 5.5, 7.0, 8.0], "RPBE": [0.36, 0.74, 5.8, 7.3, 8.3], "bonds_at_the_saddle": "H–H 1.26 Å", "log10_prefactor": 13.8}, {"step": "H2* → H2(g)", "times": "3", "rev-vdW-DF2": [0.04, 0.04, 11.8, 11.7, 11.6], "r²SCAN+rVV10": [0.04, 0.04, 11.8, 11.7, 11.6], "optB88-vdW": [0.05, 0.05, 11.6, 11.6, 11.5], "RPBE": [-0.01, 0.0, 12.3, 12.1, 11.9], "log10_prefactor": 12.0}, {"step": "Ni* → Ni(s)", "times": "3", "reaction_energy_eV": {"rev-vdW-DF2": -0.96, "r²SCAN+rVV10": -1.2, "optB88-vdW": -0.92, "RPBE": -0.87}}]}, {"dose": "AlCl3", "sum": "3 Ni(s) + AlCl3(g) → Ni3Al(s) + 3 Cl*", "steps": [{"step": "AlCl3(g) → AlCl3*", "rev-vdW-DF2": [-1.69, 0.0, 4.0, 4.7, 4.8], "r²SCAN+rVV10": [-1.83, 0.0, 3.1, 4.2, 4.7], "optB88-vdW": [-1.73, 0.0, 3.8, 4.7, 4.8], "RPBE": [-0.78, 0.0, 4.8, 4.8, 4.8]}, {"step": "AlCl3* → AlCl2* + Cl*", "rev-vdW-DF2": [0.25, 0.35, 9.1, 9.7, 10.2], "r²SCAN+rVV10": [0.15, 0.31, 9.5, 10.1, 10.5], "optB88-vdW": [0.33, 0.4, 8.5, 9.3, 9.8], "RPBE": [0.35, 0.47, 7.9, 8.7, 9.3], "bonds_at_the_saddle": "Al–Cl 2.91 Å", "log10_prefactor": 12.8}, {"step": "AlCl2* → AlCl* + Cl*", "rev-vdW-DF2": [0.41, 0.45, 7.8, 8.6, 9.2], "r²SCAN+rVV10": [0.33, 0.43, 8.1, 8.8, 9.4], "optB88-vdW": [0.46, 0.48, 7.5, 8.4, 9.0], "RPBE": [0.5, 0.54, 6.9, 7.9, 8.6], "bonds_at_the_saddle": "Al–Cl 3.14 Å", "log10_prefactor": 12.6}, {"step": "AlCl* → Al* + Cl*", "rev-vdW-DF2": [1.08, 1.11, 0.6, 2.6, 4.1], "r²SCAN+rVV10": [1.2, 1.29, -1.3, 1.1, 2.7], "optB88-vdW": [1.1, 1.12, 0.4, 2.5, 4.0], "RPBE": [1.43, 1.47, -3.2, -0.5, 1.4], "bonds_at_the_saddle": "Al–Cl 3.38 Å", "log10_prefactor": 12.4}, {"step": "3 Ni(s) + Al* → Ni3Al(s)", "reaction_energy_eV": {"rev-vdW-DF2": -1.93, "r²SCAN+rVV10": -1.96, "optB88-vdW": -1.88, "RPBE": -2.0}}]}, {"dose": "H2", "sum": "15/2 H2(g) + 3 Cl* + 6 O* → 3 HCl(g) + 6 H2O(g)", "steps": [{"step": "H2(g) → H2*", "times": "15/2", "rev-vdW-DF2": [-0.04, 0.0, 5.8, 5.7, 5.7], "r²SCAN+rVV10": [-0.04, 0.0, 5.8, 5.7, 5.7], "optB88-vdW": [-0.05, 0.0, 5.8, 5.7, 5.7], "RPBE": [0.01, 0.01, 5.8, 5.7, 5.7]}, {"step": "H2* → 2 H*", "times": "15/2", "note": "Its top is the highest of several saddles.", "rev-vdW-DF2": [-0.57, 0.21, 8.8, 9.0, 9.2], "r²SCAN+rVV10": [-0.86, 0.01, 10.9, 10.8, 10.7], "optB88-vdW": [-0.44, 0.33, 7.5, 8.0, 8.3], "RPBE": [-0.36, 0.38, 6.9, 7.5, 7.9], "bonds_at_the_saddle": "H–H 1.26 Å", "log10_prefactor": 10.9}, {"step": "Cl* + H* → HCl*", "times": "3", "rev-vdW-DF2": [1.12, 1.27, 1.0, 3.3, 4.9], "r²SCAN+rVV10": [1.4, 1.53, -1.8, 1.0, 3.0], "optB88-vdW": [1.07, 1.26, 1.1, 3.4, 5.0], "RPBE": [0.75, 1.06, 3.2, 5.1, 6.5], "bonds_at_the_saddle": "Cl–H 1.49 Å", "log10_prefactor": 14.4}, {"step": "HCl* → HCl(g)", "times": "3", "rev-vdW-DF2": [0.23, 0.23, 11.6, 11.9, 12.1], "r²SCAN+rVV10": [0.24, 0.24, 11.6, 11.9, 12.1], "optB88-vdW": [0.27, 0.27, 11.2, 11.6, 11.9], "RPBE": [0.0, 0.0, 13.0, 13.1, 13.1], "log10_prefactor": 14.0}, {"step": "H* + O* → OH*", "times": "6", "rev-vdW-DF2": [0.37, 1.26, 0.4, 2.7, 4.3], "r²SCAN+rVV10": [0.48, 1.44, -1.5, 1.1, 2.9], "optB88-vdW": [0.4, 1.28, 0.2, 2.5, 4.2], "RPBE": [0.27, 1.21, 0.9, 3.1, 4.6], "bonds_at_the_saddle": "O–H 1.40 Å", "log10_prefactor": 13.7}, {"step": "OH* + H* → H2O*", "times": "6", "rev-vdW-DF2": [0.48, 1.05, 2.1, 4.0, 5.4], "r²SCAN+rVV10": [0.61, 1.21, 0.4, 2.6, 4.1], "optB88-vdW": [0.51, 1.06, 1.9, 3.9, 5.2], "RPBE": [0.23, 0.91, 3.6, 5.2, 6.4], "bonds_at_the_saddle": "O–H 1.40 Å", "log10_prefactor": 13.2}, {"step": "H2O* → H2O(g)", "times": "6", "rev-vdW-DF2": [0.55, 0.55, 9.9, 10.8, 11.3], "r²SCAN+rVV10": [0.64, 0.64, 8.9, 9.9, 10.6], "optB88-vdW": [0.56, 0.56, 9.9, 10.7, 11.3], "RPBE": [0.2, 0.2, 13.0, 13.1, 13.1], "log10_prefactor": 15.6}]}]}, "competing_reactions": {"fastest_steps_of_each_reactant_and_ligand": {"Ni(acac)2*": [{"step": "Ni(acac)2* → Ni(acac)* + acac*", "values": "as above"}, {"step": "Ni(acac)2* + H* → Ni(acac)* + Hacac*", "note": "Its top isn't a converged saddle, but is held where a learned potential's was.", "rev-vdW-DF2": [0.13, 0.79, 2.8, 4.5, 5.7], "r²SCAN+rVV10": [0.53, 1.47, -4.4, -1.4, 0.6], "optB88-vdW": [0.3, 0.83, 2.4, 4.1, 5.4], "RPBE": [0.54, 1.06, -0.1, 2.1, 3.6], "log10_prefactor": 11.5}, {"step": "Ni(acac)2* → Ni(acac)2(g)", "rev-vdW-DF2": [1.77, 1.77, -0.8, 2.4, 4.6], "r²SCAN+rVV10": [2.35, 2.35, -6.9, -2.7, 0.3], "optB88-vdW": [2.03, 2.03, -3.6, 0.1, 2.6], "RPBE": [-0.06, 0.0, 13.0, 13.1, 13.1], "log10_prefactor": 17.9}], "AlCl3*": [{"step": "AlCl3* → AlCl2* + Cl*", "values": "as above"}, {"step": "AlCl3* → AlCl3(g)", "rev-vdW-DF2": [1.69, 1.69, -0.9, 2.0, 4.1], "r²SCAN+rVV10": [1.83, 1.83, -2.4, 0.8, 3.0], "optB88-vdW": [1.73, 1.73, -1.4, 1.6, 3.7], "RPBE": [0.78, 0.78, 8.7, 10.0, 10.8], "log10_prefactor": 16.9}], "H2*": [{"step": "H2* → H2(g)", "values": "as above"}, {"step": "H2* → 2 H*", "values": "as above"}], "acac*": [{"step": "acac* → CH3C(O)CC(CH3)O* + H*", "values": "as above"}, {"step": "acac* → CH3CCHC(CH3)O* + O*", "rev-vdW-DF2": [-0.13, 0.59, 5.8, 6.7, 7.4], "r²SCAN+rVV10": [-0.24, 0.52, 6.5, 7.3, 7.9], "optB88-vdW": [-0.11, 0.58, 5.9, 6.9, 7.5], "RPBE": [0.7, 1.25, -1.3, 0.9, 2.5], "bonds_at_the_saddle": "C–O 2.04 Å", "log10_prefactor": 11.9}]}, "the_precursor_alone": {"about": "One dose and purge of the precursor on the clean face at 400 °C, in rev-vdW-DF2's simulation.", "gases_given_off_less_taken_up_per_nm2": {"H2(g)": 4.3, "CH3CCH(g)": 1.5, "Ni(acac)2(g)": -1.4, "CH3CCC(CH3)O(g)": 0.63, "C2H2(g)": 0.22}, "left_on_each_nm2": {"O*": 5.0, "C2*": 1.3}, "one_of_its_routes": "3/2 NiAl(s) + Ni(acac)2(g) → 1/2 Ni5Al3(s) + 2 CH3CCC(CH3)O(g) + H2(g) + 2 O*", "steps": [{"step": "Ni(acac)2(g) → Ni(acac)2*", "values": "as above"}, {"step": "Ni(acac)2* → Ni(acac)* + acac*", "values": "as above"}, {"step": "Ni(acac)* → Ni* + acac*", "values": "as above"}, {"step": "acac* → CH3C(O)CC(CH3)O* + H*", "times": "2", "values": "as above"}, {"step": "CH3C(O)CC(CH3)O* → CH3CCC(CH3)O* + O*", "times": "2", "values": "as above"}, {"step": "CH3CCC(CH3)O* → CH3CCC(CH3)O(g)", "times": "2", "values": "as above"}, {"step": "2 H* → H2*", "values": "as above"}, {"step": "H2* → H2(g)", "values": "as above"}, {"step": "Ni* → Ni(s)", "values": "as above"}, {"step": "5/2 NiAl(s) → 1/2 Ni5Al3(s) + Al*", "times": "3/5", "reaction_energy_eV": {"rev-vdW-DF2": 1.19, "r²SCAN+rVV10": 1.42, "optB88-vdW": 1.12, "RPBE": 1.33}}, {"step": "2/3 Ni(s) + Al* → 1/3 Ni2Al3(s)", "times": "3/2", "reaction_energy_eV": {"rev-vdW-DF2": -1.22, "r²SCAN+rVV10": -1.33, "optB88-vdW": -1.2, "RPBE": -1.33}}, {"step": "5/9 Ni2Al3(s) → 2/9 Ni5Al3(s) + Al*", "times": "9/10", "reaction_energy_eV": {"rev-vdW-DF2": 0.91, "r²SCAN+rVV10": 1.05, "optB88-vdW": 0.9, "RPBE": 1.02}}]}, "by_thermodynamics": {"about": "Each reactant's most favourable overall reaction by itself or with the film, whatever its rate, among the calculated solids and this network's gases, by rev-vdW-DF2's free energy at 300 °C.", "Ni(acac)2": {"reaction": "49/6 NiAl(s) + Ni(acac)2(g) → 11/6 Ni5Al3(s) + 4/3 Al2O3(s) + 13/2 C(s) + 7/2 CH4(g)", "electronic energy, and free energy at 200, 300 and 400 °C with each gas at 1 bar, in eV": {"rev-vdW-DF2": [-14.04, -14.95, -15.09, -15.22], "r²SCAN+rVV10": [-14.56, -15.47, -15.61, -15.74], "optB88-vdW": [-14.87, -15.79, -15.92, -16.05], "RPBE": [-11.12, -12.04, -12.17, -12.3]}, "agreement": "The functionals agree on the sign at 300 °C, where they differ by up to 3.75 eV, or 26% of its mean size."}, "AlCl3": {"reaction": "AlCl3(g) → 1/2 [AlCl3]2(g)", "electronic energy, and free energy at 200, 300 and 400 °C with each gas at 1 bar, in eV": {"rev-vdW-DF2": [-0.63, -0.22, -0.14, -0.06], "r²SCAN+rVV10": [-0.72, -0.3, -0.23, -0.15], "optB88-vdW": [-0.65, -0.24, -0.16, -0.08], "RPBE": [-0.46, -0.05, 0.03, 0.11]}, "agreement": "The functionals disagree on the sign at 300 °C, where they differ by up to 0.26 eV, or 186% of its mean size."}, "H2": "none"}, "decomposition_in_the_gas": {"method": "Single points in Gaussian bases in our DFT code, on PBE0-D3(BJ) structures, for the single steps that a search with the learned potential OrbMol-v2 found likeliest. Saddles have transition-state theory's rates, and bonds that break without one a ceiling, from rejoining at every collision. The rates are for 10 Pa of the vapour in 100 Pa of N2, and are forward ones alone, so less is lost where the products rejoin. Surfaces, chains and routes of several steps aren't counted, and can be far faster. Against 5 measured rates of silanes' and aluminium alkyls' eliminations at high pressure, the rates were off by a mean factor of 18.1 in ωB97M-V, 19.8 in PBE0-D3(BJ) and 86.0 in r²SCAN-D4. As free-energy barriers, in ωB97M-V, 8 differences between them of over 0.2 eV (0.68 on average) were 29% off, and 100% had the right sign. So ωB97M-V missed our pass mark (tenfold, with differences under 50% off and 85% right in sign). No transition metal's rate was checked, nor the slowing at low pressure. These rates aren't in the simulation.", "Ni(acac)2": {"fastest_at_400_°C": "Ni(acac)2 → Ni(acac)(CH3) + CH3C(O)CHCO", "doubts": ["Some of these results are doubtful; see the notes after them."], "log10 of a ceiling on the calculated channels' forward rate per second at 200, 300 and 400 °C": {"ωB97M-V": [-10.2, -6.0, -3.0], "PBE0-D3(BJ)": [-9.4, -5.3, -2.4], "r²SCAN-D4": [-10.0, -4.3, -0.3], "ωB97M(2)": [-12.4, -6.2, -1.9], "CCSD(T)": [-10.5, -4.7, -0.6]}, "notes_on_the_results": {"doubts": ["The fastest channel, Ni(acac)2 → Ni(acac)(CH3) + CH3C(O)CHCO, needs a change of spin, so its real rate may be lower by many powers of ten.", "ωB97M-V's barrier of Ni(acac)2 → Ni(acac)(CH3) + CH3C(O)CHCO is 31 kJ/mol above CCSD(T)'s 192 (both electronic), so the main value is unsure."]}}, "AlCl3": {"fastest_at_400_°C": "AlCl3 → AlCl2 + Cl", "log10 of a ceiling on the calculated channels' forward rate per second at 200, 300 and 400 °C": {"ωB97M-V": [-40.4, -30.4, -24.0], "PBE0-D3(BJ)": [-38.6, -28.8, -22.6], "r²SCAN-D4": [-38.8, -29.1, -22.9], "ωB97M(2)": [-39.3, -29.6, -23.4], "CCSD(T)": [-39.3, -29.6, -23.4]}, "notes_on_the_results": {"doubts": ["The splitting of Al2Cl6 isn't counted as decomposition. In ωB97M-V, 0.134% of the formula units in 10 Pa are single AlCl3 at 100 °C, and 99.8% at 400 °C. The total lacks their reactions with each other, and the oligomers' own channels."]}}, "H2": {"fastest_at_400_°C": "H2 → 2 H", "log10 of a ceiling on the calculated channels' forward rate per second at 200, 300 and 400 °C": {"ωB97M-V": [-39.8, -31.6, -25.8], "PBE0-D3(BJ)": [-38.0, -30.1, -24.5], "r²SCAN-D4": [-39.4, -31.3, -25.6], "ωB97M(2)": [-39.8, -31.6, -25.8], "CCSD(T)": [-40.2, -31.9, -26.1]}}}}, "simulated_growth": {"about": "Simulated every 25 °C. Growth is the metal's atoms a nm² in the last cycle, and counts from 0.15. It's unlimited, as in chemical vapour deposition, if it's over 30 or if a dose of the precursor by itself still deposits over a quarter as much after 200 to 1,900 s of it, on the shared steps, which lack any traps or routes that this cycle's add. That deposit may then still be changing, by tenfold or more. What one reactant deposits otherwise is named at about that share, and etching is a net loss of the metal. Such rates assume an endless supply of gas. Self-limited growth needn't be saturated, since the cycle may clear the residues that stop a reactant by itself. A window is where growth is self-limited, the metal's share of the deposit is within 9 at.% of the film's, the precursor doesn't go on depositing with its residues, and no foreign solid is named. One is named only if it's favoured at the end of every dose (in unlimited growth, of the precursor's), among the elements and the incomplete set of compounds, nearly all binary, that were calculated. The face also has to hold over one atom a nm² of each of its foreign elements, even if only in whole ligands, so a solid may be favoured within a window too. Of several, the one that gains most for each of its atoms is named, though another may be more stable. Wherever growth passed those tests as self-limited, up to five cycles were also run with the precursor's dose 100 times as long, and likewise with that of any co-reactant with Al or Zn. The precursor's part of a deposit is its metal, and that co-reactant's is all the rest. Unless that part was then under 4.5 atoms a nm², or under 7.5 times the usual growth, whole runs followed with the dose 10 and 100 times as long, and one that swings gives its mean. A rise from one length to the next is steep if each usual dose's length adds over 0.15 atoms a nm², and over a quarter of the usual growth. Growth doesn't count as self-limited where that part passes 45 atoms a nm² (80 for the precursor on a metal, with a co-reactant of Si or B, or with one of Al or Zn where the precursor alone deposits under 0.15) with or after a steep rise, even if it then levels off. Where the hundredfold dose gave under 45, but over 13.5 and over 22.5 times the usual growth, a dose 1,000 times as long was run too, which counts only if its own rise is steep. All those runs start from the clean face, which a longer dose can poison sooner, so a rise can be missed. The amounts are given up to 400 °C, and not for the further runs. All four functionals put every checked deposition from a halide, a carbonyl or RuO4 too far uphill, by about half of its enthalpy's mean size, so a lack of growth, or etching, may be false even where they agree.", "doubt": "The precursor's carbon has no sink in the model's main runs, so any that stays shuts the face, and limits the growth by assumption. A lack of deposition by the precursor alone, or a window's upper end, is therefore no sign that it's stable. In the other limit, if its carbon can also become graphite with no barrier, which may be too easy, the precursor alone still stops up to 650 °C in rev-vdW-DF2. Other residues, or fragments that don't reach bare C, can still shut the face, so that is no sign of stability either. Near or below the simulated amounts of O*, DFT's layers rebuild the face or react, so their saturation is unsure, and a real face may go on reacting.", "rev-vdW-DF2": {"outcomes": {"50 to 475 °C": "no growth of NiAl, with solid Al2O3 favoured", "500 °C": "self-limited growth, off the film's composition, with solid Al2O3 favoured", "525 °C": "self-limited growth, off the film's composition, with solid Al2O3 favoured; a dose converts or removes nearly all of the main solid within reach, so the amounts may depend on that assumed depth", "550 °C": "self-limited growth, off the film's composition, with solid Al2O3 favoured", "575 to 650 °C": "self-limited growth, off the film's composition"}, "°C": [100, 150, 200, 250, 300, 350, 400], "Ni in a cycle": [0.018, 0.03, 0.054, 0.012, 0, 0, 0.019], "Al in a cycle": [0, 0, 0.033, 0.012, 0.022, 0, 0], "Ni from the precursor alone, with no sink for its carbon": [0, 0.018, 0, 0, 0, 0, 0], "Ni from the precursor alone, if its residues can form solids, and its carbon graphite, with no barrier": [0, 0.019, 0, 0, 0, 0, 0], "still_changing_in_the_last_cycle": "225 to 275 °C", "earlier_cycles_that_did_grow_where_the_last_doesn't,_if_ten_or_more": {"150 °C": 12, "175 °C": 16, "200 °C": 13}, "C left in broken ligands by its first dose": [11, 9.0, 7.5, 5.0, 5.5, 5.7, 5.9], "at_400_°C_where_the_cycles_give_no_growth": {"left_on_each_nm2": {"O*": 11, "Ni*": 0.13}, "most_limiting_step": "OH* + H* → H2O*, in the dose and purge of H2. Its barrier on the bare face is 1.05 eV. Made ten times faster both ways, it raises the growth a few cycles later from 0.019 to 0.098, the most of 13 tried that pile up no residue. Over the last 20 of 200 more cycles the mean growth is 0.11 with that haste, and 0.019 without."}}, "r²SCAN+rVV10": {"outcomes": {"50 to 500 °C": "no growth of NiAl, with solid Al2O3 favoured", "525 to 575 °C": "self-limited growth, off the film's composition, with solid Al2O3 favoured", "600 °C": "self-limited growth, off the film's composition, with solid Al2O3 favoured; a dose converts or removes nearly all of the main solid within reach, so the amounts may depend on that assumed depth", "625 to 650 °C": "self-limited growth, off the film's composition, with solid Al2O3 favoured"}, "°C": [100, 150, 200, 250, 300, 350, 400], "Ni in a cycle": [0, 0.0079, 0, 0, 0.005, 0.024, 0.022], "Al in a cycle": [0, 0, 0.011, 0, 0.0054, 0.024, 0.022], "Ni from the precursor alone, with no sink for its carbon": [0, 0, 0, 0, 0, 0, 0], "Ni from the precursor alone, if its residues can form solids, and its carbon graphite, with no barrier": [0, 0, 0, 0, 0.027, 0, 0], "still_changing_in_the_last_cycle": "225 and 400 °C", "earlier_cycles_that_did_grow_where_the_last_doesn't,_if_ten_or_more": {"100 °C": 12, "125 °C": 14, "150 °C": 11, "175 °C": 11, "200 °C": 10}, "C left in broken ligands by its first dose": [9.8, 11, 9.9, 7.3, 7.7, 7.6, 7.4], "at_400_°C_where_the_cycles_give_no_growth": {"left_on_each_nm2": {"O*": 13, "Al*": 0.053}, "most_limiting_step": "OH* + H* → H2O*, in the dose and purge of H2. Its barrier on the bare face is 1.21 eV. Made ten times faster both ways, it raises the growth a few cycles later from 0.022 to 0.087, the most of 17 tried that pile up no residue. Over the last 20 of 200 more cycles the mean growth is 0.087 with that haste, and 0.022 without."}}, "optB88-vdW": {"outcomes": {"50 to 475 °C": "no growth of NiAl, with solid Al2O3 favoured", "500 °C": "no growth of NiAl, with solid Al2O3 favoured; a dose converts or removes nearly all of the main solid within reach, so the amounts may depend on that assumed depth", "525 °C": "no growth of NiAl, with solid Al2O3 favoured", "550 to 625 °C": "no growth of NiAl", "650 °C": "etching"}, "°C": [100, 150, 200, 250, 300, 350, 400], "Ni in a cycle": [0, 0.0062, 0.036, 0.0088, 0, 0, 0], "Al in a cycle": [0, 0, 0.0078, 0.0058, 0, 0, 0], "Ni from the precursor alone, with no sink for its carbon": [0, 0.011, 0, 0, 0, 0, 0], "Ni from the precursor alone, if its residues can form solids, and its carbon graphite, with no barrier": [0, 0.017, 0, 0, 0, 0.0084, 0], "still_changing_in_the_last_cycle": "50 and 200 °C", "where_the_film_loses_almost_only_Al,_which_can't_last": "375 °C", "earlier_cycles_that_did_grow_where_the_last_doesn't,_if_ten_or_more": {"75 °C": 15, "100 °C": 11, "150 °C": 14, "175 °C": 13}, "C left in broken ligands by its first dose": [9.8, 9.5, 7.4, 5.0, 6.0, 6.9, 7.1], "at_400_°C_where_the_cycles_give_no_growth": {"left_on_each_nm2": {"O*": 12, "Ni*": 0.64}, "most_limiting_step": "OH* + H* → H2O*, in the dose and purge of H2. Its barrier on the bare face is 1.06 eV. Made ten times faster both ways, it raises the growth a few cycles later from 0.0011 to 0.0021, the most of 14 tried that pile up no residue. Over the last 20 of 200 more cycles the mean growth is 0.0065 with that haste, and 0.00094 without."}}, "RPBE": {"outcomes": {"50 to 425 °C": "no growth of NiAl", "450 to 500 °C": "no growth of NiAl, with solid Al2O3 favoured", "525 to 575 °C": "etching, with solid Al2O3 favoured", "600 °C": "etching, with solid Al2O3 favoured; a dose converts or removes nearly all of the main solid within reach, so the amounts may depend on that assumed depth", "625 to 650 °C": "etching; a dose converts or removes nearly all of the main solid within reach, so the amounts may depend on that assumed depth"}, "°C": [100, 150, 200, 250, 300, 350, 400], "Ni in a cycle": [0, 0, 0, 0, 0, 0, -0.0054], "Al in a cycle": [0, 0, 0, 0, 0, -0.011, -0.0064], "Ni from the precursor alone, with no sink for its carbon": [0, 0, 0, 0, 0, 0, 0], "Ni from the precursor alone, if its residues can form solids, and its carbon graphite, with no barrier": [0, 0, 0, 0, 0, 0, 0], "still_changing_in_the_last_cycle": "350 and 400 to 425 °C", "where_the_film_loses_almost_only_Al,_which_can't_last": "325 and 375 °C", "C left in broken ligands by its first dose": [0, 0, 0, 0, 0, 0, 0], "at_400_°C_where_the_cycles_give_no_growth": {"left_on_each_nm2": {"Ni*": 1.3, "O*": 0.64}, "most_limiting_step": "None was found within a few cycles, but making Ni(acac)2* → Ni(acac)* + acac* ten times faster both ways helps later. Over the last 20 of 200 more cycles the mean growth is 0.016 with that haste, and 0.0014 without. No other step was followed so long."}}, "rev-vdW-DF2, if every adsorbate crowds every other": {"50 °C": "no growth of NiAl, with solid Al2O3 favoured", "75 to 100 °C": "no growth of NiAl, with solid C favoured", "125 to 525 °C": "no growth of NiAl, with solid Al2O3 favoured", "550 to 600 °C": "self-limited growth, off the film's composition, with solid Al2O3 favoured", "625 to 650 °C": "no growth of NiAl, with solid Al2O3 favoured"}, "rev-vdW-DF2, if a metal atom can join or leave the film with one halogen, as at a kink": {"50 to 475 °C": "no growth of NiAl, with solid Al2O3 favoured", "500 °C": "self-limited growth, off the film's composition, with solid Al2O3 favoured", "525 °C": "self-limited growth, off the film's composition, with solid Al2O3 favoured; a dose converts or removes nearly all of the main solid within reach, so the amounts may depend on that assumed depth", "550 °C": "self-limited growth, off the film's composition, with solid Al2O3 favoured", "575 to 650 °C": "self-limited growth, off the film's composition"}}, "one_simulated_cycle": {"about": "Cycle 18 of rev-vdW-DF2's simulation at 500 °C, on each nm². Only the largest amounts are given.", "doses": [{"dose": "Ni(acac)2", "gases_given_off_less_taken_up": {"CH3CCC(CH3)O(g)": 0.36, "H2(g)": 0.18, "Ni(acac)2(g)": -0.18}, "left_after_its_purge": {"O*": 10, "Ni*": 2.3}, "change_in_solids": {"Ni(s)": 0.18}}, {"dose": "AlCl3", "gases_given_off_less_taken_up": {"AlCl3(g)": -0.35, "AlCl(g)": 0.32}, "left_after_its_purge": {"O*": 10, "Ni*": 2.3, "Cl*": 0.74}, "change_in_solids": {"Ni(s)": -0.096, "Ni3Al(s)": 0.032}}, {"dose": "H2", "gases_given_off_less_taken_up": {"HCl(g)": 0.74, "H2(g)": -0.73, "H2O(g)": 0.36}, "left_after_its_purge": {"O*": 10, "Ni*": 2.3}, "change_in_solids": {}}]}, "simulated_window_up_to_400_°C": {"rev-vdW-DF2": "none", "r²SCAN+rVV10": "none", "optB88-vdW": "none", "RPBE": "none", "agreement": "No functional has one.", "rev-vdW-DF2, if every adsorbate crowds every other": "none", "rev-vdW-DF2, if a metal atom can join or leave the film with one halogen, as at a kink": "none"}}